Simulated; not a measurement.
{"step": "MoO2(acac)2* → MoO(acac)2* + O*", "covered_by": "B*, 42 in the cell, or 24.0 a nm²", "abbreviations": {"acac": "acetylacetonate, C5H7O2"}, "face": "Mo(110)", "about": "Part of a network of reactions for the thermal atomic layer deposition of Mo on itself. The slab was cut from the crystal at rev-vdW-DF2's lattice (a = 3.149 Å), and is 6.7 Å thick, with its lowest 50% of atoms held. In rev-vdW-DF2's tests of this slab with Cl, CO and an adatom, a finer k-mesh than the energies' moved an energy of adsorption by up to 0.03 eV (1.5%), a wider cell (where the site was the same) by 0.02 eV (0.8%), and more held layers by 0.02 eV (0.9%), where the percentages are of those energies' mean size. ", "method": "Plane-wave PAW DFT in our DFT code. rev-vdW-DF2 made the structures and vibrations, from starts that learned potentials proposed, and r²SCAN+rVV10, optB88-vdW and RPBE are single points on those structures. optB88-vdW is close kin to rev-vdW-DF2, so their agreement shows little. RPBE has no dispersion, so it binds large fragments too weakly, to the slab and to each other. A star marks what is adsorbed. Energies are electronic, with no zero-point energy unless they say so. PET-MAD ran with D3 dispersion. The slab is Mo100, with its lowest 50 atoms held, in a cell of 1.75 nm² by 30 Å, with a dipole correction. Its k-mesh is 2×2 shifted for structures and 3×3 for energies, which are extrapolated from a Gaussian smearing of 0.2 eV. Each energy had a search for lower electronic states. rev-vdW-DF2's also tested for a magnet, and the other methods have spin only where it found one. In a bond or a structure the slab's atoms are marked (s) and the layer's (l), and z is from the slab's highest atom under the layer alone. Atoms count as bonded within 1.22 times the sum of their covalent radii plus 0.1 Å, and hollows of different stacking aren't told apart. Wavenumbers are with the slab held still, so by the reduced mass the stretch of a bond to one of its atoms is too low, by up to about half where that atom is much the lighter. The layer is held still too, so the stretch of a heavy atom's bond to one of its light atoms can be several times too low. The layer serves as the surface. Its atoms stay near their places in the lowest arrangement found in which all touch the slab, and none of the slab's moves by over about 1.8 Å. Each energy is taken against that layer alone. Whatever the equation names is added to the whole layer. Whether such a layer would form, or last at a process's temperature, isn't tested here. Each reactant and product is at its lowest found, in a cell of its own with the whole layer. But MoO2(acac)2* was sought by landing the free molecule, so a lower form may lie behind a barrier. A path may pass through such a form, and the values still count from the given one.", "the_layer_alone_in_rev-vdW-DF2": {"copies_by_their_bonds": {"B to 3 Mo": 34, "B to 4 Mo": 5, "B to 1 Mo": 3}, "contacts_of_bonding_length_between_copies": {"B–B": 69}}, "search": "The learned potential PET-MAD began 18 scans and 40 guesses with the bonds half made, and refined the lowest. DFT tried 2 of its lowest paths, and a lower one may exist. Moves between sites are taken to be faster than the step.", "known_errors": ["Against 15 barriers of small molecules on Ru, Rh, Ir and NiAl, derived from measurements (three are those of functionals that match molecular beams, one of them RPBE), the mean absolute error was 0.41 eV (46% of the mean size) in rev-vdW-DF2, 0.50 (55%) in r²SCAN+rVV10, 0.35 (39%) in optB88-vdW and 0.16 (18%) in RPBE. On average rev-vdW-DF2 put the 7 from the gas 0.56 eV (77%) too low, the 5 splittings on the surface 0.29 eV (31%) too low and the 3 recombinations 0.28 eV (22%) too high. In rev-vdW-DF2, 29 differences between them of over 0.2 eV (0.87 on average) were 58% off, and 86% had the right sign. So rev-vdW-DF2 missed our pass mark (0.2 eV and 25%, with differences under 50% off and 85% right in sign). RPBE met it. Trends between faces are barely tested. No measured case had a halogen, a precursor or a large ligand, or was on Mo or a silicide.", "In all 26 whole reactions that were checked against tabulated enthalpies (of metal halides, carbonyls and RuO₄), all four methods put the way from the gaseous precursor to the film too far uphill, by a mean 1.6 to 1.9 eV a molecule (47% to 57% of the mean size). Their spread doesn't show this error, and how it's shared among the steps is unknown.", "That check is of clean faces. Among spectators only two values were checked, water's binding among O on Ru and CO's barrier to burning among O on Rh (with 0.44 of a layer, against the measured 0.5), and the mean absolute error was 0.18 eV (20% of the mean size) in rev-vdW-DF2, 0.33 (37%) in r²SCAN+rVV10, 0.18 (21%) in optB88-vdW and 0.27 (30%) in RPBE. These are too few for a pass.", "A lower arrangement may exist. A fragment that is no step's reactant has seldom had such a start.", "Of 161 random states and tops on covered faces, a search twice as long from another seed found one lower by over 0.1 eV for 29 (18%), by 1.12 eV at most, and only a higher one for 25. It found one for 1 of the 2 that had none.", "In 14 random cases with no spin in the narrower cells, VASP's r²SCAN+rVV10 gave the saddles' heights over their two ends within 0.008 eV of this program's on average (1.0% of their mean size), and 0.04 eV at worst."], "outcome": "The top is a saddle that was converged on DFT's forces, with a negative curvature along its mode. DFT relaxations from its two sides gave the structures before and after it. Those could stop at 0.05 eV/Å, so either may be a shelf and no true minimum.", "top_above_the_reactants_eV": {"covered": {"r²SCAN+rVV10": 1.51, "optB88-vdW": 1.42, "RPBE": 1.52}}, "top_above_the_free_molecule_eV": {"covered": {"r²SCAN+rVV10": -1.7, "optB88-vdW": -1.73, "RPBE": 0.31, "signs": "differ, but only by RPBE's"}, "clean": {"rev-vdW-DF2": -5.81, "r²SCAN+rVV10": -6.43, "optB88-vdW": -5.75, "RPBE": -2.28}}, "rise_of_the_top_from_the_clean_face_eV": {"r²SCAN+rVV10": 4.73, "optB88-vdW": 4.02, "RPBE": 2.59, "signs": "agree"}, "rates": {"about": "By transition-state theory, at kT/h over the highest in free energy of the top and the two sides, with no tunnelling, diffusion or count of equivalent paths. Where two fragments meet, a constant is per site, and is to be multiplied by both coverages. The adsorbate's atoms vibrate harmonically on a rigid slab, with imaginary modes and those under 50 cm⁻¹ raised to that, which understates the entropy of what is loosely bound. They leave out the layer's own vibrations and the entropy of its arrangements. The products apart have no energy here, so no rise to them is counted.", "°C": [200, 300, 400], "forward": {"rev-vdW-DF2_zero_point_change_to_the_top_eV": 0.0, "rev-vdW-DF2_prefactor_over_the_top_at_300_°C_per_s": "3.6e+12", "log10_rate_constant_per_s": {"rev-vdW-DF2": [-2.4, 0.2, 2.1], "r²SCAN+rVV10": [-3.5, -0.7, 1.3], "optB88-vdW": [-2.6, 0.0, 1.9], "RPBE": [-3.7, -0.8, 1.2], "range": [1.3, 1.0, 0.9], "range_without_RPBE": [1.1, 0.9, 0.8]}}, "from_the_gas": {"about": "Of an ideal gas that is trapped at every collision, and then either leaves or takes this step, on 15 sites a nm².", "collisions_per_site_and_s_at_10_Pa": [4500.0, 4100.0, 3700.0], "log10_chance_per_collision": {"rev-vdW-DF2": [0.0, 0.0, 0.0], "r²SCAN+rVV10": [0.0, 0.0, 0.0], "optB88-vdW": [0.0, 0.0, 0.0], "RPBE": [-12.2, -11.4, -10.9], "range": [12.2, 11.4, 10.9], "range_without_RPBE": [0.0, 0.0, 0.0]}}}, "in_rev-vdW-DF2": {"apart": {"MoO2(acac)2*": "C to 1 B; O to 1 B"}, "along_the_path": {"before": {"eV_against_the_top_on_the_structures_mesh": -0.12, "parting_Mo1–O30_Å": 2.24, "bonded": "C to 1 B; O to 2 B"}, "top": {"eV_against_the_top_on_the_structures_mesh": 0.0, "parting_Mo1–O30_Å": 2.7, "bonded": "Mo to 1 B; C to 1 B; O to 2 B"}, "after": {"eV_against_the_top_on_the_structures_mesh": -0.94, "parting_Mo1–O30_Å": 3.02, "bonded": "Mo to 2 B; O to 1 B; C to 1 B; O to 2 B"}}, "at_the_top": {"bonds_to_the_slab_Å": {"Mo1–B(l)": [2.76], "C22–B(l)": [1.68], "O30–B(l)": [1.43, 1.44]}, "own_bonds_Å": {"C2–C6": 1.5, "Mo1–O7": 2.04, "C6–O7": 1.29, "C10–C11": 1.5, "Mo1–O15": 2.06, "C10–O15": 1.29, "C16–C20": 1.49, "Mo1–O21": 2.0, "C20–O21": 1.26, "C20–C22": 1.49, "C22–C24": 1.49, "C24–C25": 1.5, "Mo1–O29": 2.34, "C24–O29": 1.25, "Mo1–O31": 1.67}, "bader_charge_e": -1.32, "bader_charges_e": {"Mo1": 2.16, "C2": 0.02, "C6": 0.75, "O7": -1.11, "C8": -0.04, "C10": 0.73, "C11": 0.02, "O15": -1.1, "C16": 0.01, "C20": 0.79, "O21": -1.13, "C22": -0.43, "C24": 0.9, "C25": -0.0, "O29": -1.16, "O30": -1.56, "O31": -0.71}, "work_function_eV": {"the_layer_alone": 5.47, "with_it": 3.99}, "wavenumbers_cm-1": "16i 27 43 54 58 66 80 92 98 103 115 127 133 148 155 160 170 181 195 228 245 251 260 267 275 292 314 370 401 417 442 449 527 534 535 539 603 649 650 666 673 742 781 861 896 928 942 955 972 988 990 1001 1006 1010 1016 1019 1020 1144 1183 1208 1261 1331 1341 1342 1350 1355 1367 1394 1404 1406 1410 1416 1419 1426 1436 1513 1520 1531 1590 2906 2926 2942 2955 2957 2984 3000 3001 3012 3048 3050 3059 3059 3116", "structure_Å": "Mo1 0.00 0.00 4.77; C2 4.11 1.15 5.52; H3 4.80 1.06 6.37; H4 3.97 2.21 5.24; H5 4.55 0.66 4.64; C6 2.77 0.53 5.79; O7 1.89 0.74 4.88; C8 2.54 -0.21 6.96; H9 3.37 -0.29 7.66; C10 1.35 -0.87 7.30; C11 1.27 -1.63 8.59; H12 2.16 -1.50 9.21; H13 1.14 -2.70 8.38; H14 0.37 -1.31 9.14; O15 0.28 -0.93 6.59; C16 -2.90 -3.24 4.50; H17 -2.96 -3.87 5.41; H18 -3.13 -3.89 3.64; H19 -3.65 -2.44 4.57; C20 -1.53 -2.66 4.37; O21 -1.38 -1.41 4.48; C22 -0.40 -3.57 4.05; H23 -0.59 -4.59 4.42; C24 0.97 -3.11 4.37; C25 2.01 -4.14 4.68; H26 3.01 -3.78 4.41; H27 1.80 -5.10 4.18; H28 1.98 -4.32 5.77; O29 1.29 -1.90 4.36; O30 0.24 2.04 3.01; O31 -0.95 1.22 5.40; B(l) 0.71 0.91 2.26; B(l) -0.37 -3.71 2.37; B(l) -0.41 2.31 1.76"}}, "notes": ["MoO2(acac)2* is bound differently on the clean face (Mo to 4 Mo; C to 1 Mo (×2); C to 3 Mo; H to 1 Mo; O to 1 Mo; O to 3 Mo (×2)), so the two faces' values are of unlike states.", "MoO2(acac)2* is taken as it lands from the gas, with no full bond from its Mo to the slab. A form with one may be much lower, and may be the one in which it lands on another face.", "The two faces' tops are bound in unlike ways, so their difference includes a change of path."], "doubts": ["Some of these results are doubtful; see the notes after them."], "notes_on_the_results": {"doubts": ["In MoO2(acac)2* one Mo–O bond is 2.27 Å, against another's 1.68, so that ligand has nearly left.", "In rev-vdW-DF2 1 of 4 starts of MoO2(acac)2* on the clean face didn't stay as they were. The lowest of those became MoO(acac)2* + O*, 0.04 eV below the given state, which may be short-lived."]}, "run_times": ["a search for a fragment's layers with the learned potential PET-MAD (142 atoms): 2,885 s on 16 vCPUs (AMD EPYC).", "anneals by molecular dynamics, and relaxations with a learned potential, and not DFT (142 atoms): 61 s on one shared H100.", "relaxations with a learned potential, and not DFT (142 atoms): 2 s on one shared H100.", "rev-vdW-DF2 relaxation of a slab in our DFT code, 4 runs (142 atoms): 243 to 473 s each on 16 vCPUs (AMD EPYC).", "rev-vdW-DF2 single point on a slab in our DFT code, with a search for lower electronic states, 2 runs (142 atoms): 94 to 507 s each on 16 vCPUs (AMD EPYC).", "a search for a fragment's poses with the learned potential PET-MAD (173 atoms): 2,601 s on 16 vCPUs (AMD EPYC).", "a search for a step's saddles with the learned potential PET-MAD (173 atoms): 5,035 s on 16 vCPUs (AMD EPYC).", "a run of our DFT code that needed more memory, 6 runs (142 to 173 atoms): 271 to 9,041 s each on 16 vCPUs (AMD EPYC, Intel Xeon).", "rev-vdW-DF2 search for a saddle and its ends in our DFT code, with the learned potential PET-MAD choosing the steps (173 atoms): 10,858 s on 32 vCPUs (AMD EPYC).", "rev-vdW-DF2 single point on a slab in our DFT code, with a search for lower electronic states, 2 runs (142 to 173 atoms): 409 to 962 s each on 32 vCPUs (AMD EPYC, Intel Xeon).", "r²SCAN+rVV10 single point on a slab in our DFT code, with a search for lower electronic states, 2 runs (142 to 173 atoms): 440 to 457 s each on 16 vCPUs (AMD EPYC).", "optB88-vdW single point on a slab in our DFT code, with a search for lower electronic states, 2 runs (142 to 173 atoms): 183 to 325 s each on 16 vCPUs (AMD EPYC, Intel Xeon).", "RPBE single point on a slab in our DFT code, with a search for lower electronic states, 2 runs (142 to 173 atoms): 192 to 287 s each on 16 vCPUs (AMD EPYC, Intel Xeon).", "rev-vdW-DF2 force constants of an adsorbate by finite differences in our DFT code, 2 runs (173 atoms): 4,268 to 4,374 s each on 16 vCPUs (AMD EPYC).", "rev-vdW-DF2 force constants of an adsorbate by finite differences in our DFT code, 4 runs (173 atoms): 1,756 to 2,754 s each on 32 vCPUs (AMD EPYC, Intel Xeon)."]}